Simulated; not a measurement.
{"formula": "V3RhAu", "space_group": "I4mm", "property": "magnetic ground state among collinear orders", "method": {"name": "r²SCAN", "program": "dft", "known_error": "On metals of V to Ni other than oxides and halides in our tests, it told rightly whether a magnet has a net moment or is an antiferromagnet in 82 of 96, made strong magnets' net moments 14% too large on average, and gave moments to 13 of 22 that have no magnetic order. Its competing phases and elements may have used any of our builds. Put on one zero, their energies agreed within 0.13 meV per atom in nine of ten, but about one magnetic run in fifty ended in another state."}, "notes": ["The moments are spins alone, and a site's is that within a sphere whose radius is about 0.4 of its atom's shortest bond.", "A label such as V1 counts that element's sites, in the structure's order.", "The values with spin–orbit coupling rest on a further run, with no atom moved and the spins started along c. All the others leave it out.", "Plain r²SCAN's moments in the antiferromagnetic metals that we tested were about right where the measured ones are large, but 1 to 2 μB too high where those are about 2 μB or less. Plain r²SCAN also gives moments, small or large, to many metals that have no magnetic order."], "caution": "Some of these results are doubtful; see the notes after them.", "values": {"magnetic_order": "antiferromagnetic", "kind_of_order_is_decided_in_this_method": false, "net_moment_μB_per_formula_unit": 0.0, "site_moments_μB": {"V1": [0.76, -0.76], "V2": [0.24, -0.24]}, "with_spin_orbit": {"sizes_of_spin_moments_μB": {"V": {"from": 0.03, "to": 0.71}}}, "without_it_on_the_same_k_points": {"sizes_of_spin_moments_μB": {"V": {"from": 0.03, "to": 0.73}}}, "list_of_orders": [{"order": "the ground state's order (spins opposed in all of the V1–V1 pairs at 3.04 Å)", "energy_meV_per_magnetic_atom": -0.8}, {"order": "no moments", "energy_meV_per_magnetic_atom": 0}]}, "structure": {"cell": {"a": 3.034, "c": 15.473}, "sites": [["V", "2a", 0, 0, 0], ["V", "2a", 0, 0, 0.1844], ["V", "2a", 0, 0, 0.5859], ["Rh", "2a", 0, 0, 0.7669], ["Au", "2a", 0, 0, 0.3926]], "relaxed_in": "r²SCAN", "starting_structure": "a calculated one from the Open Quantum Materials Database"}, "ground_state": {"method": "r²SCAN", "program": "dft", "energy_above_hull_meV_per_atom": 96}, "notes_on_the_results": {"notes": ["By their coarse meshes of k-points, the list's energies can be several meV off.", "The magnetic order is undecided, since the lowest states are too close to rank with confidence. The values are for one of them. Spins are opposed in all of the V1–V1 pairs at 3.03 Å and in none at 4.29 Å. The spins form alternating (110) layers, 2.1 Å apart. DFT often gives a metal weak moments that the real one lacks, so this one's may not be real.", "This is the lowest state found from nine collinear starts. The list's distances and energies, per magnetic atom, are from rougher runs with fewer k-points, on the structure relaxed from parallel spins. With the two compared states relaxed and with the full k-points, this state lies 2.0 meV per magnetic atom below the state without moments. The atoms that count as magnetic here are 1/3 of the V."]}}